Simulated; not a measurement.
{"property": "migration barrier of a dopant or an impurity", "host": "SrTiO3", "host_structure": "tetragonal", "guest": "Ag", "defect": "interstitial Ag", "charge": 1, "unpaired_electrons": 0, "choice_of_charge": "A rough first look in r²SCAN tried the charges +2, +1 and 0, and set aside 0, for which it had no lowest form that held its carriers. This one was taken as the lowest of the rest over part of the gap. It needn't be the stable one at a given Fermi level.", "definition": "The highest point of the lowest path that was found on which the guest can travel without end in at least one direction, counted from the defect's lowest form (a form is a relaxed local minimum), at a fixed charge and spin. As for diffusion in equilibrium, the path needn't pass through that form, though a guest that starts there has to get out of it first. The guest may take a host atom's site while that atom stays beside it (within 3.3 Å for the lowest form, unless the path has a lower one, and about 4.7 Å on the way, or 0.3 Å more in the larger cell). It leaves out the energy to form the defect, and any trapping at others.", "method": "Plane-wave PAW DFT in our DFT code, on the host's r²SCAN lattice, with the supercell fixed and all atoms free. Forms were relaxed from many starts and joined by climbing-image elastic bands, in r²SCAN at 420 eV, in 80 sites with one mean-value k-point. The search then went on from its low forms and hops in 270 sites with one mean-value k-point. In all it took 68 relaxations and 37 bands in r²SCAN. r²SCAN's barrier is from single points on the deciding structures, at 520 eV with 2×2×2 k-points. HSE06's adds to each of those the change from r²SCAN to HSE06 in the 80-site cell, where both relaxed the forms and the bands. HSE06 had no search of its own. The barrier has no spin polarisation. Single points at 420 eV, with the searches' k-points, then tested the lowest form and the highest saddle against r²SCAN's triplet and, if that lay under 2.5 eV above, against a start with opposite spins. Warnings about magnetism can come from those. A charged cell has a uniform background, and no correction, which would nearly cancel in a barrier. There is no zero-point, thermal, spin–orbit or added dispersion term.", "known_errors": "Against measured barriers of interstitials, r²SCAN missed 13 in covalent semiconductors, mostly silicon, by 0.11 eV on average (at worst 0.75 too low); 5 of H, Li and He in TiO₂, SnO₂ and In₂O₃ by 0.42 eV on average (at worst 1.15 too low); and 10 loosely measured ones, most in nitrides, by 0.43 eV on average (at worst 1.15 too low). HSE06 did about as well. None was of a halogen or in HfO₂, ZrO₂ or Al₂O₃, and a measured barrier can include trapping or be along a harder direction. The search can miss a lower form or path. A second one, with other random starts and twice the effort, moved 3 of 97 barriers by over 0.1 eV. VASP, on the same structures, came within 0.02 eV of 18 r²SCAN barriers of closed-shell defects in hosts with a gap, on average, and 0.11 at worst.", "migration_barrier_eV": {"r2SCAN": 1.29, "HSE06": 1.29}, "r2SCAN_barrier_is_for_travel": "in all three dimensions, to within about 0.05 eV", "directions": {"about": "These are r²SCAN's as relaxed, and those by extent count from form A. Directions and planes are in the conventional cell, and stand for their equivalents, which together may span more dimensions than one path does. All but the lowest had a lighter search, and so are upper bounds.", "r2SCAN_barriers_by_extent_of_travel_eV": {"within the (0 0 1) plane": 1.29, "in all three dimensions": 1.32}}, "path": {"about": "Structures and energies here are r²SCAN's as relaxed, before the final single points, and energies count from form A. A letter stands for all of a form's copies by symmetry, and a hop may be taken either way. Up to five of the lowest forms are listed, with those on the path. Other atoms than those named may lie well off their sites.", "forms": {"A": {"r2SCAN_energy_eV": 0.0, "is": "Ag between the sites. Nearest to the guest are 4 O at 2.17 to 2.24 Å and 2 Sr at 2.58 Å."}, "B": {"r2SCAN_energy_eV": 0.01, "is": "Ag between the sites. Nearest to the guest are 4 O at 2.18 to 2.24 Å and 2 Sr at 2.57 to 2.58 Å."}, "C": {"r2SCAN_energy_eV": 0.06, "is": "Ag between the sites. Nearest to the guest are 4 O at 2.20 to 2.23 Å and 2 Sr at 2.57 Å."}, "D": {"r2SCAN_energy_eV": 0.08, "is": "Ag between the sites. Nearest to the guest are 4 O at 2.15 to 2.28 Å and 2 Sr at 2.58 Å."}}, "hops": [{"hop": 1, "between": ["B", "B"], "largest_moves": "Ag by 2.8 Å", "r2SCAN_energies_along_it_eV": [0.04, 0.05, 0.37, 1.29, 0.7, 0.19, 0.1, 0.06, 0.02], "is_the_highest": true}], "a_sequence_of_hops_that_repeats": [1], "at_the_highest_saddle": "Nearest to the guest are 1 O at 2.02 Å, 3 O at 2.28 to 2.49 Å, 1 Sr at 2.41 Å and 1 Ti at 2.49 Å.", "r2SCAN_top_of_the_lowest_path_found_that_passes_through_A_as_relaxed_eV": 1.32}, "r2SCAN_as_relaxed_by_sites_in_the_supercell_eV": {"80": 1.36, "270": 1.29, "80, for the larger cell's form and saddle": 1.36}, "structures": {"about": "The cells are the host's r²SCAN ones. The atoms are those within 4.5 Å of the guest, in Å from it, as r²SCAN relaxed them. The saddle needn't lie beside the lowest form.", "space_group": "I4/mcm (140)", "conventional_cell_ang": [[5.518, 0.0, 0.0], [0.0, 5.518, 0.0], [0.0, 0.0, 7.827]], "supercell_ang": [[-16.554, 0.0, 0.0], [0.0, 16.554, 0.0], [8.277, -8.277, -11.741]], "lowest_form": ["Ag 0.00 0.00 0.00", "O -1.54 -1.52 0.05", "O 1.56 1.57 -0.12", "O 1.62 -1.53 -0.05", "O -1.54 1.63 0.00", "Sr 0.07 0.06 2.58", "Sr 0.03 0.04 -2.58", "Ti -2.81 0.02 0.03", "Ti 0.03 -2.81 0.03", "Ti 0.02 2.83 0.05", "Ti 2.84 0.01 0.05", "O -2.57 0.01 -2.02", "O 2.66 0.08 1.93", "O -0.03 -2.61 -2.01", "O 0.12 -2.71 1.93", "O 0.11 2.71 1.93", "O -2.77 0.09 1.93", "O -0.05 2.80 -2.02", "O 2.84 0.00 -2.02", "Sr -2.72 -2.72 -1.94", "Sr -2.72 -2.73 2.00", "O -1.38 -1.37 3.89", "O -1.30 -4.16 -0.02", "Sr -2.73 2.78 -1.95", "O -4.17 -1.29 -0.08", "Sr 2.78 -2.74 -1.96", "Sr 2.78 -2.72 1.99", "Sr -2.72 2.78 2.00", "O 1.36 -4.17 -0.14", "Sr 2.78 2.77 1.98", "Sr 2.78 2.78 -1.96", "O -4.18 1.37 -0.15", "O -1.36 1.44 3.96", "O 4.21 1.40 0.01", "O 1.39 4.22 -0.06", "O 4.26 -1.27 0.08", "O -1.27 4.26 0.07", "O 1.46 1.46 -3.95", "O 1.43 -1.35 4.02", "O 1.44 -1.34 -4.02"], "highest_saddle": ["Ag 0.00 0.00 0.00", "O -1.90 -0.37 -0.56", "O 0.19 1.56 1.66", "O 0.13 -1.19 1.98", "Sr 2.37 0.31 -0.30", "Ti -1.37 0.17 2.07", "O 0.29 1.46 -2.00", "O 0.10 -1.27 -2.35", "Ti -1.40 0.06 -2.30", "O 1.51 -2.32 -0.23", "Sr -1.25 -2.76 -0.20", "Sr -1.22 2.98 -0.20", "O -2.55 1.54 1.61", "O 1.69 3.01 -0.22", "Ti 1.56 -2.55 1.78", "O -2.60 -1.19 2.05", "Ti 1.55 -2.53 -2.11", "O 3.00 -1.15 1.75", "O -2.50 1.63 -2.23", "Ti 1.57 2.89 1.77", "O 3.06 1.60 1.68", "Ti 1.54 2.86 -2.13", "O 2.97 -1.13 -2.25", "O -1.23 0.46 3.80", "O -2.68 -1.22 -2.76", "Sr 1.58 0.17 3.72", "Sr -4.12 0.21 -0.14", "O 3.13 1.65 -2.16", "O 0.23 -3.94 1.64", "Sr 1.55 0.15 -4.10", "O -1.10 0.39 -4.23"]}, "warnings_in_any_run_including_those_set_aside": {"cutoff_below_recommended": "The cutoff of 420 eV is below the recommended 500 eV.", "changed_orbitals": "An atom's p, d or f electrons moved to other orbitals or atoms between two SCF runs.", "neb_end_point": "The first end point is at least 0.040 eV higher than another geometry on the same side of the energy maximum, so the barrier from this end point is underestimated.", "lost_moment": "An atom or the cell lost its initial magnetic moment."}, "run_times": ["a first look at one charge, with several r²SCAN relaxations side by side, in our DFT code (81 atoms): 269 s on 16 vCPUs (AMD EPYC).", "a stretch of the search, which is many r²SCAN relaxations and elastic bands, in our DFT code, 5 runs (81 to 271 atoms): 2,309 to 7,579 s each on 16 vCPUs (AMD EPYC).", "r²SCAN single point, in our DFT code, 2 runs (81 atoms): 20 to 24 s each on 16 vCPUs (AMD EPYC).", "r²SCAN single point, at the higher cutoff and on the finer mesh, in our DFT code, 6 runs (271 atoms): 361 to 466 s each on 16 vCPUs (AMD EPYC).", "relaxations in r²SCAN and then in HSE06, in our DFT code, 3 runs (81 atoms): 74 to 117 s each on 16 vCPUs (AMD EPYC).", "elastic bands in r²SCAN and then in HSE06, with their ends' relaxations, in our DFT code, 3 runs (81 atoms): 545 to 587 s each on 16 vCPUs (AMD EPYC).", "HSE06 single point, in our DFT code (81 atoms): 50 s on 16 vCPUs (AMD EPYC).", "r²SCAN single points that test a closed shell against spin-polarised states, in our DFT code (271 atoms): 689 s on 16 vCPUs (AMD EPYC).", "r²SCAN and HSE06 single points that test a closed shell against spin-polarised states, in our DFT code, 2 runs (81 atoms): 181 to 185 s each on 16 vCPUs (AMD EPYC)."]}